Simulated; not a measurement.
{"formula": "TlHgSnBr5", "space_group": "C2/c", "property": "orbital make-up of the electronic states", "method": {"name": "r²SCAN+rVV10, with Löwdin's projections of the states", "program": "our DFT code", "known_error": "In our tests on 61 crystals, our DFT code and VASP agreed within 0.05 eV on a centre and 1 point on a share nine times in ten, but another choice of orbitals often changes a share by 10 to 60% of itself, and typically moves a centre by 0.1 eV, or by 0.3 for an early metal's d and 0.7 for a metal's p."}, "notes": ["Our DFT code projects the states on free atoms' orbitals, made orthogonal by Löwdin's method, and our own script averages over energy, so counts and shares are approximate.", "A shell's centre is the mean energy of the middle 80% of its filled states, over all its element's atoms, and its marks are the means around their 10% and 90% points. Its count includes its share of the bonds, so a formally empty shell has one too.", "Energies are from the valence-band top, and states are counted down to −17 eV. A shell may have gaps between its marks, so its centre is a mean and needn't be a level. Weight in a distant band can pull a mark far out, and the centre too.", "The shares of the highest filled and the lowest empty state are means over any states that are degenerate with them. Those within 0.3 eV can differ, since a flatter band nearby can outweigh that state.", "These states are calculated without spin–orbit coupling, which would split Br 4p, Hg 5d, Sn 5p and Tl 6p.", "The remaining notes are on the crystal's structure and ground state.", "Without spin–orbit coupling, the gap in r²SCAN+rVV10 of a halide of Tl or Pb is typically about 10% too narrow."], "caution": "Some of these results are doubtful; see the notes after them.", "structure": {"cell": {"a": 9.4, "b": 12.574, "c": 10.301, "beta": 112.26}, "sites": [["Tl", "4e", 0, 0.3551, 0.25], ["Hg", "4e", 0, 0.6751, 0.25], ["Sn", "4a", 0, 0, 0], ["Br", "4e", 0, 0.1009, 0.25], ["Br", "8f", 0.1356, 0.212, 0.6144], ["Br", "8f", 0.1811, 0.4347, 0.9708]], "relaxed_in": "r²SCAN+rVV10", "starting_structure": "a calculated one from the Alexandria database"}, "values": {"filled_shells": {"Tl 6s": {"electrons_per_atom": 2.0, "centre_eV": -4.16, "lower_mark_eV": -5.3, "upper_mark_eV": -1.3}, "Tl 6p": {"electrons_per_atom": 0.8, "centre_eV": null, "lower_mark_eV": null, "upper_mark_eV": -1.9}, "Hg 5d": {"electrons_per_atom": 10.0, "centre_eV": -6.58, "lower_mark_eV": -6.9, "upper_mark_eV": -5.1}, "Sn 5s": {"electrons_per_atom": 2.0, "centre_eV": -5.01, "lower_mark_eV": -7.7, "upper_mark_eV": -0.2}, "Sn 5p": {"electrons_per_atom": 1.4, "centre_eV": null, "lower_mark_eV": null, "upper_mark_eV": -2.2}, "Br 4p": {"electrons_per_atom": 5.4, "centre_eV": -2.38, "lower_mark_eV": -4.7, "upper_mark_eV": -1.2}}, "shares_within_0.3_eV_of_the_valence_band_top_percent": {"Br 4p": 66, "Sn 5s": 29, "Sn 5p": 1, "Tl 6p": 1, "the rest": 2}, "shares_within_0.3_eV_of_the_conduction_band_bottom_percent": {"Br 4p": 32, "Sn 5p": 13, "Tl 6p": 5, "the rest": 50}, "shares_of_the_highest_filled_state_percent": {"Br 4p": 66, "Sn 5s": 31, "Tl 6p": 1, "the rest": 2}, "shares_of_the_lowest_empty_state_percent": {"Br 4p": 29, "Sn 5p": 21, "Tl 6p": 1, "the rest": 50}}, "ground_state": {"method": "r²SCAN+rVV10", "program": "our DFT code", "energy_above_hull_meV_per_atom": 85, "magnetic_order": "none"}, "notes_on_the_results": {"notes": ["Part of Tl 6p lies far down, among the s bands, which pull its lower mark down to −14.9 eV, and can pull its centre too, which comes out at −4.89 eV, so neither is given as a value.", "Part of Sn 5p lies far down, among the s bands, which pull its lower mark down to −14.7 eV, and can pull its centre too, which comes out at −4.50 eV, so neither is given as a value.", "The rest of the states lies in shells that aren't named, such as most elements' outer s, or in no orbital, as between the atoms. At the conduction-band bottom it is so large that the named shells are a poor description. Most metals' empty p shells aren't projected on, so their neighbours' counts and shares take in part of that weight."]}, "run_times": {"this_property": ["Our DFT code, r²SCAN+rVV10 single point with density of states (16 atoms, 48 k-points, 384-point k-mesh for the density of states): 70 s on 16 vCPUs (Intel Xeon)."]}}